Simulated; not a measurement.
{"formula": "Na3BiO4", "space_group": "P2/c", "property": "refractive index and optical absorption", "method": {"name": "r²SCAN by independent particles, moved to HSE06's gap, without excitons, local fields, phonons or spin–orbit coupling", "program": "dft", "known_error": "In our tests on 54 crystals with direct gaps over 1.2 eV, it missed the refractive index measured below the gap by 3% on average, while Abbe numbers were about a quarter too high, and absorption near the edge was often only half the measured."}, "notes": ["If p, d or f levels of Bi form a band edge, spin–orbit coupling mixes them, which can brighten a weak or forbidden transition, though not one that parity forbids, and can shrink the spread between polarisations.", "The onsets share the error of HSE06's gap. In our tests on 150 semiconductors to which it gave 1 to 4 eV, HSE06 missed the measured gap by 0.3 eV on average, and was up to about 1 eV too narrow in ionic ones.", "The remaining notes are on the crystal's structure and ground state.", "The gap in r²SCAN is typically 20 to 30% too narrow, by our tests."], "caution": "The crystal's structure or ground state is in some doubt; see the notes after the results.", "structure": {"cell": {"a": 5.839, "b": 6.676, "c": 5.652, "beta": 109.81}, "sites": [["Na", "2e", 0, 0.1023, 0.25], ["Na", "2e", 0, 0.6292, 0.25], ["Na", "2f", 0.5, 0.8816, 0.25], ["Bi", "2f", 0.5, 0.363, 0.25], ["O", "4g", 0.2646, 0.1538, 0.0315], ["O", "4g", 0.2913, 0.3989, 0.5012]], "relaxed_in": "r²SCAN", "starting_structure": "a measured one from the Crystallography Open Database"}, "values": {"refractive_index_at_long_wavelengths": 1.91, "electronic_permittivity": 3.65, "refractive_index_at_589_nm": 2.0, "refractive_index_at_589_nm_by_polarisation": {"at 9° from a": 1.94, "along b": 2.02, "nearly perpendicular to the ab plane": 2.04}, "birefringence_at_long_wavelengths": 0.085, "birefringence_at_589_nm": 0.102, "abbe_number": null, "onset_of_direct_absorption_at_1_per_μm_eV": 2.9, "onset_above_band_gap_eV": 0.32, "onset_of_direct_absorption_at_10_per_μm_eV": 3.42, "direct_absorption_at_589_nm_per_μm": 0, "efficiency_of_an_ideal_solar_cell_0.5_μm_thick_by_direct_absorption_percent": 6.1}, "ground_state": {"method": "r²SCAN", "program": "dft", "energy_above_hull_meV_per_atom": 0, "magnetic_order": "none"}, "notes_on_the_results": {"notes": ["Every transition is moved up by 1.03 eV, which makes the least direct gap 2.72 eV, as in HSE06. The band gap in HSE06 is 2.59 eV, and without phonons nothing is absorbed between the two.", "The transition across r²SCAN's least direct gap, at Γ, is weak: its Kane energy 2|p|²/m is 0.33 eV, as a mean over polarisations. The first transition at that point whose mean Kane energy is 1 eV or more lies 0.23 eV higher.", "Some polarisation reaches 1 per μm at 2.75 eV, and at 2.97 eV all of them do, a spread of 0.22 eV. The first polarisation lies at 43° from c and the last along b, 90° apart.", "Up to 10 eV, the mean ε₂, smoothed, has 5 peaks, of which the lowest in energy and the most prominent are 2.4 at 4.2 eV, 2.2 at 6.5 eV, 5.4 at 8.0 eV and 4.5 at 8.7 eV.", "The mean index rises by 0.0956 from 656 to 486 nm, for an Abbe number of 10.5, which doesn't count, since the crystal absorbs at or near those wavelengths.", "Sunlight (AM1.5G) offers 5.2 mA/cm² above the band gap of 2.59 eV, of which a film 500 nm thick on a mirror, with no reflection at its front, absorbs 2.9 by direct transitions. With only the radiative loss of a perfect absorber with that gap, a film's efficiency would be 6.1%.", "The remaining notes are on the crystal's structure and ground state.", "Learned potentials relaxed some other structures of this formula and put them higher, and DFT didn't calculate them, so one may still be lower."]}, "run_times": {"this_property": ["HSE06 single point with band energies (16 atoms, 48 k-points, bands at 5 k-points): 27 s on 16 vCPUs (AMD EPYC).", "r²SCAN single point with independent-particle optics, 2 runs (16 atoms, 90 k-points): 15 s (1 k-point for the optics, 23 empty bands) and 5.8 min (46 empty bands) on 4 vCPUs (AMD EPYC).", "Together these used 32 vCPU-minutes."]}}